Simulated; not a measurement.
{"formula": "ZrNiSn", "space_group": "P6_3mc", "property": "orbital make-up of the electronic states", "method": {"name": "r²SCAN, with Löwdin's projections of the states", "program": "our DFT code", "known_error": "In our tests on 61 crystals, our DFT code and VASP agreed within 0.05 eV on a centre and 1 point on a share nine times in ten, but another choice of orbitals often changes a share by 10 to 60% of itself, and typically moves a centre by 0.1 eV, or by 0.3 for an early metal's d and 0.7 for a metal's p."}, "notes": ["Our DFT code projects the states on free atoms' orbitals, made orthogonal by Löwdin's method, and our own script averages over energy, so counts and shares are approximate.", "A shell's centre is the mean energy of the middle 80% of its filled states, over all its element's atoms, and its marks are the means around their 10% and 90% points. Its count includes its share of the bonds, so a formally empty shell has one too.", "Energies are from the Fermi level, and states are counted down to −12 eV, or −17 for Zr 4d, Sn 5s and Sn 5p. A shell may have gaps between its marks, so its centre is a mean and needn't be a level. Weight in a distant band can pull a mark far out, and the centre too.", "Densities of states are of both spins, and are converged to about 5%, except beside narrow peaks and in dips. Those at the Fermi level are averaged over about 0.1 eV, so beside a steep edge they take in its tail.", "The rest of the states lies in shells that aren't named, such as most elements' outer s, or in no orbital, as between the atoms. Most metals' empty p shells aren't projected on, so their neighbours' counts and shares take in part of that weight.", "These states are calculated without spin–orbit coupling, which would split Sn 5p."], "values": {"filled_shells": {"Zr 4d": {"electrons_per_atom": 3.1, "centre_eV": -2.52, "lower_mark_eV": -5.9, "upper_mark_eV": -0.9}, "Ni 3d": {"electrons_per_atom": 8.9, "centre_eV": -2.3, "lower_mark_eV": -3.4, "upper_mark_eV": -1.3}, "Sn 5s": {"electrons_per_atom": 1.3, "centre_eV": -8.39, "lower_mark_eV": -9.4, "upper_mark_eV": -5.5}, "Sn 5p": {"electrons_per_atom": 3.2, "centre_eV": -3.22, "lower_mark_eV": -5.1, "upper_mark_eV": -1.1}}, "states_at_the_fermi_level_per_eV_per_atom": 0.17, "mean_states_per_eV_per_atom_in_ranges_from_the_fermi_level": {"−1.5 to 0 eV": 0.66, "−0.3 to 0 eV": 0.067, "0 to 0.3 eV": 0.4, "0 to 1.5 eV": 0.57}, "shares_at_the_fermi_level_percent": {"Zr 4d": 51, "Ni 3d": 34, "Sn 5p": 12, "the rest": 3}, "states_at_the_fermi_level_per_eV_per_atom_of_its_element": {"Zr 4d": 0.26, "Ni 3d": 0.17, "Sn 5s": 0.001, "Sn 5p": 0.059}}, "structure": {"cell": {"a": 4.31, "c": 6.894}, "sites": [["Zr", "2a", 0, 0, 0], ["Ni", "2b", "1/3", "2/3", 0.1423], ["Sn", "2b", "1/3", "2/3", 0.7564]], "relaxed_in": "r²SCAN", "starting_structure": "a calculated one from the Open Quantum Materials Database"}, "ground_state": {"method": "r²SCAN", "program": "our DFT code", "energy_above_hull_meV_per_atom": 111, "magnetic_order": "none"}, "notes_on_the_results": {"notes": ["Within 1.5 eV of the Fermi level the density of states, per eV and atom and averaged over about 0.1 eV, is highest (1.52) at the lower end of that range. Within 1.5 eV of the Fermi level it is lowest (0.057) at −0.20 eV.", "The remaining notes are on the crystal's structure and ground state.", "The crystal lies 111 meV per atom above another structure of this formula, one from the Materials Project in space group F-43m."]}, "run_times": {"this_property": ["Our DFT code, r²SCAN single point with density of states (6 atoms, 500 k-points, 3,240-point k-mesh for the density of states): 91 s on 4 vCPUs (Intel Xeon)."]}}